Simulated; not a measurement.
{"formula": "Li3GaF6", "space_group": "Pna2_1", "property": "electric field gradients and quadrupole couplings", "method": {"name": "r²SCAN", "program": "dft", "known_error": "In our tests on 74 crystals, 83 quadrupole couplings of various elements lay typically 10% from the measured ones, and within 25% four times in five, though small ones can be far off."}, "notes": ["The gradients are for atoms at rest. Vzz is the tensor's principal value of largest size. A coupling is the size of eQVzz/h, for the isotope's tabulated quadrupole moment Q (Stone, IAEA, INDC(NDS)-0833, 2021). A site's number counts its element's sites in the structure's order.", "The remaining notes are on the crystal's structure and ground state.", "The gap of a halide in r²SCAN is typically 25 to 35% too narrow, by our tests."], "values": {"sites": {"Li1": {"Vzz_1e21_V_per_m2": 0.028, "asymmetry": 0.15, "isotope": "7Li", "quadrupole_coupling_size_MHz": 0.027, "highest_NQR_line_MHz": 0.014}, "Li2": {"Vzz_1e21_V_per_m2": -0.078, "asymmetry": 0.34, "isotope": "7Li", "quadrupole_coupling_size_MHz": 0.076, "highest_NQR_line_MHz": 0.039}, "Li3": {"Vzz_1e21_V_per_m2": 0.021, "asymmetry": 0.23, "isotope": "7Li", "quadrupole_coupling_size_MHz": 0.02, "highest_NQR_line_MHz": 0.01}, "Ga": {"Vzz_1e21_V_per_m2": 1.9, "asymmetry": 0.33, "Vzz_axis": "at 83° to its shortest bond (to F)", "isotope": "69Ga", "quadrupole_coupling_size_MHz": 7.85, "highest_NQR_line_MHz": 3.99}, "F1": {"Vzz_1e21_V_per_m2": 6.93, "asymmetry": 0.18}, "F2": {"Vzz_1e21_V_per_m2": 8.44, "asymmetry": 0.21}, "F3": {"Vzz_1e21_V_per_m2": 8.97, "asymmetry": 0.39}, "F4": {"Vzz_1e21_V_per_m2": 7.54, "asymmetry": 0.21}, "F5": {"Vzz_1e21_V_per_m2": 8.6, "asymmetry": 0.31}, "F6": {"Vzz_1e21_V_per_m2": 8.1, "asymmetry": 0.24}}}, "structure": {"cell": {"a": 9.508, "b": 8.342, "c": 4.947}, "sites": [["Li", "4a", 0.1031, 0.0501, 0], ["Li", "4a", 0.1249, 0.6405, 0.4899], ["Li", "4a", 0.1478, 0.4495, 0.9952], ["Ga", "4a", 0.1288, 0.2593, 0.4968], ["F", "4a", 0.0108, 0.4159, 0.6705], ["F", "4a", 0.0231, 0.2556, 0.1734], ["F", "4a", 0.0237, 0.0937, 0.6518], ["F", "4a", 0.2285, 0.4381, 0.3517], ["F", "4a", 0.2399, 0.2664, 0.8118], ["F", "4a", 0.2491, 0.112, 0.3167]], "relaxed_in": "r²SCAN", "starting_structure": "a calculated one from the Materials Cloud three-dimensional crystals database, as copied in the data set Massive Atomic Diversity"}, "ground_state": {"method": "r²SCAN", "program": "dft", "energy_above_hull_meV_per_atom": 0, "magnetic_order": "none"}, "notes_on_the_results": {"notes": ["By Löwdin's projections, Ga's p orbital along the axis of Vzz holds 0.37 electrons, and the two across it 0.38 each on average. These counts move charge from anions to cations, so they compare only between sites with like neighbours, and to about 0.03 electron. In our tests an imbalance of under 0.2 electron followed the gradient poorly."]}, "run_times": {"this_property": ["r²SCAN single point with electric field gradients (40 atoms, 108 k-points): 14 s on 16 vCPUs (AMD EPYC).", "r²SCAN single point (40 atoms, 108 k-points): 25 s on 16 vCPUs (AMD EPYC).", "Together these used 10 vCPU-minutes."]}}